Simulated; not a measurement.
{"formula": "BiInSe3", "space_group": "Pnma", "property": "refractive index and optical absorption", "method": {"name": "r²SCAN with spin–orbit coupling, by independent particles, with the shift that would give HSE06's gap without the coupling, and without excitons, local fields or phonons", "program": "dft", "known_error": "In our tests it missed 15 measured gaps of compounds of Tl, Pb or Bi by 0.4 eV on average, mostly too low, and eight refractive indices were 4% too high."}, "notes": ["Each transition is smeared by 0.1 eV, which limits how well an onset is placed.", "The remaining notes are on the crystal's structure and ground state.", "Without spin–orbit coupling, the gap in r²SCAN+rVV10 of a compound of Pb, Bi or Po can be far wider than the real one, as it is in PbTe and Bi₂Te₃.", "With spin–orbit coupling a gap in r²SCAN+rVV10 is usually too narrow, so it needn't be nearer the real one than the gap without."], "caution": "The crystal's structure or ground state is in some doubt; see the notes after the results.", "values": {"refractive_index_at_long_wavelengths": 3.44, "electronic_permittivity": 11.8, "refractive_index_at_589_nm": 4.45, "refractive_index_at_589_nm_by_polarisation": {"along a": 4.24, "along b": 4.62, "along c": 4.48}, "birefringence_at_long_wavelengths": 0.244, "birefringence_at_589_nm": 0.377, "abbe_number": null, "onset_of_direct_absorption_at_1_per_μm_eV": 1.56, "onset_above_band_gap_eV": 0.22, "onset_of_direct_absorption_at_10_per_μm_eV": 1.92, "direct_absorption_at_589_nm_per_μm": 16, "efficiency_of_an_ideal_solar_cell_0.5_μm_thick_by_direct_absorption_percent": 25.2}, "structure": {"cell": {"a": 9.821, "b": 4.073, "c": 13.677}, "sites": [["Bi", "4c", 0.0224, 0.25, 0.1474], ["In", "4c", 0.1523, 0.25, 0.5446], ["Se", "4c", -0.0003, 0.25, 0.3822], ["Se", "4c", 0.1634, 0.25, 0.9716], ["Se", "4c", 0.3023, 0.25, 0.7094]], "relaxed_in": "r²SCAN+rVV10", "starting_structure": "a calculated one from the Alexandria database"}, "ground_state": {"method": "r²SCAN+rVV10", "program": "dft", "energy_above_hull_meV_per_atom": 0, "magnetic_order": "none"}, "notes_on_the_results": {"notes": ["Every transition is moved up by 0.35 eV, which without the coupling would make the least direct gap 1.93 eV, as in HSE06. The coupling narrows r²SCAN's least direct gap by 0.37 eV, to 1.21 eV, which the shift makes 1.56 eV. It narrows r²SCAN's band gap by 0.39 eV, and the same change turns the 1.73 eV in HSE06 into 1.34 eV.", "The polarisations' onsets lie close together: their spread, from where one reaches 1 per μm to where all do, is 0.03 eV.", "Up to 9 eV, the mean ε₂, smoothed, has peaks of 15 at 4.1 eV and 5.7 at 6.8 eV.", "Light of 589 nm lies above the direct gap, so the index there is the real part of a complex one, which we haven't tested and which can change fast with the wavelength. The mean index doesn't rise from 656 nm to 486, where it is 4.29 and 4.15, so it has no Abbe number.", "Sunlight (AM1.5G) offers 35.1 mA/cm² above the band gap of 1.34 eV, of which a film 500 nm thick on a mirror, with no reflection at its front, absorbs 26.5 by direct transitions. With only the radiative loss of a perfect absorber with that gap, a film's efficiency would be 25.2%.", "Without the coupling, by the same functional and shift, absorption would reach 1 per μm at 1.97 eV, which is 0.24 eV above its band gap of 1.73 eV; the spread between polarisations would be 0.14 eV; at 589 nm the absorption would be 4.9 per μm and the index 4.19; a film's efficiency would be 20.1%.", "The remaining notes are on the crystal's structure and ground state.", "The ground state's band edges weren't searched for again with spin–orbit coupling, so its gap with that may be too wide."]}, "run_times": {"this_property": ["r²SCAN single point, 2 runs (20 atoms): 14 s (20 k-points) and 31 s (72 k-points) on 4 vCPUs (AMD EPYC).", "r²SCAN single point with band energies, 2 runs (20 atoms, 20 k-points): 12 s (bands at 18 k-points) and 18 s (bands at 43 k-points) on 16 vCPUs (AMD EPYC).", "r²SCAN single point with band energies (20 atoms, 20 k-points, bands at 10 k-points): 26 s on 4 vCPUs (AMD EPYC).", "HSE06 single point with band energies (20 atoms, 32 k-points, bands at 6 k-points): 71 s on 32 vCPUs (AMD EPYC).", "r²SCAN+SOC single point with band energies (20 atoms, 20 k-points, with a search for the band edges over many further k-points): 30 s on 16 vCPUs (AMD EPYC).", "r²SCAN+SOC single point with independent-particle optics (20 atoms, 24 k-points, 648-point k-mesh for the optics, 196 empty bands): 93 min on 32 vCPUs (AMD EPYC).", "r²SCAN single point with independent-particle optics (20 atoms, 24 k-points, 648-point k-mesh for the optics, 98 empty bands): 7.3 min on 16 vCPUs (AMD EPYC).", "r²SCAN single point with independent-particle optics (20 atoms, 36 k-points, 98 empty bands): 18 min on 4 vCPUs (AMD EPYC).", "Together these used 54 vCPU-hours."]}}